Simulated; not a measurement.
{"material": "amorphous In₁₈Se₈₂", "family": "selector and phase-change alloys", "design": {"base": "Se", "second": "In", "second_percent": 18, "third": null, "third_percent": 0, "fourth": null, "fourth_percent": 0}, "nominal_atomic_percent": {"In": 18.0, "Se": 82.0}, "method": "One cell of this glass, which learned potentials quenched from the melt and DFT then relaxed. One cell's values scatter about the glass's. The melts were cooled under a load, which was chosen to bring six trial glasses near their measured densities. So fast a quench leaves more disorder than a real glass has, and the composition may really crystallise or unmix. VASP then calculated the cells in r²SCAN+rVV10 at one k-point, without spin. A cell counts as relaxed if no force is over 0.15 eV/Å. A learned potential proposes how the ions follow a strain or a field, and directions in which it slides are pinned. That can leave one cell's modulus a fifth too high. The moduli are Voigt's averages, an upper bound. Neighbours are counted within 0.4 Å of the sum of their covalent radii but not across four-membered rings, and their means are over the atoms. The mean bond length averages each kind of bond's median. The formation energy is from the elements' crystals and molecules, whose runs had their own cutoff and k-meshes, with no correction. The electrons' responses are plain r²SCAN's. The spectrum is of independent electrons on a finer mesh, with the empty bands raised by HSE06's shift. Tauc's line is fitted where α is 100,000 to 400,000 per cm. The index is at 1550 nm, from that spectrum alone. The index leaves out the defects' absorption, below the Tauc gap or under 0.25 eV in r²SCAN. A nearly gapless cell's index can be a fifth from the others'.", "check_against_measurements": {"summary": "Against measurements on chalcogenide films and glasses, this method's mean error, and its root-mean-square error in a change, were: density 3% low and 4% (32 cases, and 1 with no value); Young's modulus 14% low and 20% (32 cases); index 7% high and 11% (18 cases); dielectric constant κ 4% high and 24% (8 cases, and 2 with no value); Tauc gap 22% low and 29% (27 cases). Over amorphous materials of all sorts, they were 1% high and 2% for 50 bond lengths, and 1% high and 13% for 53 coordination numbers. Between like materials the Tauc gap did no better than predicting no change. There were too few cases to judge dielectric constant κ. No formation energy or thermal conductivity was compared.", "properties": {"density": {"bar": "met", "least_change_taken_as_resolved": "10%"}, "Young's modulus": {"bar": "missed, with an error in a change of 20%, against a bar of 13% and 44% for predicting no change", "least_change_taken_as_resolved": "22%"}, "refractive index": {"bar": "missed, with an error in a change of 11%, against a bar of 3.5% and 22% for predicting no change", "least_change_taken_as_resolved": "13%"}, "mean bond length": {"bar": "missed, with an error in a change of 2.7% among films, against a bar of 2% and 22% for predicting no change", "least_change_taken_as_resolved": "4%"}, "mean coordination number": {"bar": "missed, with an error in a change of 13% (15% among films), against a bar of 10% and 69% for predicting no change", "least_change_taken_as_resolved": "17%"}}, "failed": {"Tauc gap, between like materials": "an error in a change of 29%, against a bar of 9% and 24% for predicting no change"}}, "atoms_in_the_cell": {"In": 18, "Se": 82}, "density_g_per_cm3": 4.808, "youngs_modulus_gpa": 20.114, "mean_coordination": 2.7, "mean_bond_length_angstrom": 2.549, "formation_energy_ev_per_atom": -0.179, "bulk_modulus_gpa": 16.979, "shear_modulus_gpa": 7.721, "failures": [], "structure_from_the_learned_potential": {"cubic_cell_side_angstrom": 14.216, "positions_angstrom": {"In": [[10.743, 8.492, 12.244], [9.428, 3.464, 7.705], [8.226, 12.564, 3.86], [10.775, 0.288, 2.315], [6.09, 3.941, 6.685], [13.478, 6.197, 2.718], [6.349, 0.49, 10.726], [8.998, 9.99, 7.863], [5.62, 8.517, 7.579], [0.168, 1.433, 0.614], [2.663, 5.988, 7.628], [9.972, 10.398, 1.564], [7.47, 0.457, 7.466], [4.789, 11.928, 5.959], [8.209, 2.488, 4.048], [8.078, 11.592, 11.524], [6.743, 8.682, 4.192], [11.403, 12.156, 12.979]], "Se": [[11.17, 2.947, 2.068], [6.119, 6.401, 3.087], [3.915, 2.038, 12.082], [11.021, 8.348, 8.498], [11.732, 2.995, 10.558], [8.107, 0.37, 2.254], [12.071, 9.971, 0.046], [4.324, 5.451, 12.742], [3.157, 8.572, 10.602], [13.817, 7.311, 7.557], [2.569, 0.97, 1.564], [2.324, 2.44, 8.148], [7.035, 1.722, 12.932], [11.261, 4.686, 9.01], [7.165, 2.922, 8.947], [13.819, 0.784, 6.49], [1.439, 10.528, 3.983], [10.122, 1.008, 7.022], [7.39, 10.463, 2.478], [6.985, 7.358, 11.11], [1.29, 14.077, 5.186], [4.481, 8.056, 1.051], [12.335, 9.96, 7.374], [0.679, 0.808, 8.611], [7.865, 3.636, 1.713], [2.868, 3.214, 2.113], [0.056, 11.211, 9.462], [8.95, 12.374, 13.942], [10.736, 11.652, 6.988], [7.422, 12.211, 6.272], [12.697, 5.465, 13.411], [1.722, 11.95, 10.93], [10.772, 12.114, 3.505], [4.458, 9.398, 5.278], [3.796, 11.801, 2.303], [10.518, 8.318, 3.299], [1.312, 9.126, 13.414], [1.863, 6.672, 10.155], [5.209, 6.028, 8.267], [1.335, 7.597, 6.049], [5.339, 12.258, 11.53], [4.043, 12.411, 8.403], [4.382, 13.349, 13.391], [8.603, 13.684, 9.84], [12.864, 7.068, 11.701], [7.102, 9.147, 12.944], [0.796, 4.229, 8.083], [9.154, 6.738, 10.612], [3.874, 4.771, 5.354], [13.832, 10.369, 2.542], [2.836, 7.607, 2.64], [9.327, 1.356, 12.936], [4.885, 0.427, 8.485], [1.408, 6.309, 1.264], [6.161, 1.591, 5.39], [8.226, 5.863, 2.172], [8.404, 4.719, 5.656], [8.847, 8.164, 14.087], [4.264, 13.44, 3.949], [1.06, 11.817, 5.9], [6.945, 10.038, 9.376], [1.768, 1.091, 11.771], [13.484, 3.147, 2.374], [0.722, 11.343, 12.975], [3.558, 4.114, 10.955], [10.705, 1.844, 4.729], [12.803, 13.628, 0.858], [6.636, 5.418, 12.492], [3.492, 9.861, 14.082], [12.024, 6.435, 6.175], [8.006, 8.07, 6.335], [3.26, 9.475, 8.475], [12.761, 8.649, 3.928], [12.813, 13.872, 11.645], [2.393, 3.197, 4.458], [12.712, 13.061, 9.482], [13.171, 4.866, 4.925], [5.591, 12.187, 0.84], [10.487, 10.676, 10.868], [0.465, 2.804, 12.671], [11.52, 6.472, 1.006], [10.505, 3.371, 12.527]]}}, "structure_relaxed_by_dft": {"cubic_cell_side_angstrom": 14.342, "positions_angstrom": {"In": [[11.039, 8.47, 12.608], [9.564, 3.534, 7.754], [8.25, 12.674, 3.717], [10.787, 0.385, 2.313], [6.243, 4.026, 6.739], [13.488, 6.235, 2.866], [6.42, 0.405, 10.847], [8.768, 10.619, 7.518], [5.763, 8.571, 7.685], [0.084, 1.754, 0.578], [2.699, 6.037, 7.741], [10.061, 10.476, 1.522], [7.568, 0.577, 7.532], [4.618, 12.071, 5.978], [8.282, 2.573, 4.025], [8.223, 11.622, 11.466], [6.838, 8.785, 4.259], [11.705, 12.514, 13.35]], "Se": [[11.194, 3.079, 2.103], [6.145, 6.423, 3.346], [3.942, 1.901, 12.243], [10.922, 9.034, 9.02], [11.815, 3.032, 10.605], [8.116, 0.399, 2.171], [12.251, 10.155, 0.061], [4.553, 5.349, 12.732], [2.951, 8.756, 10.691], [13.867, 7.394, 7.808], [2.399, 1.059, 1.66], [2.255, 2.448, 8.22], [7.07, 1.793, 12.967], [11.387, 4.777, 9.075], [7.294, 2.979, 9.01], [13.918, 0.601, 6.483], [1.511, 10.39, 4.02], [10.231, 1.044, 7.058], [7.448, 10.486, 2.415], [7.207, 7.355, 11.145], [1.259, 14.048, 5.146], [4.448, 7.988, 0.975], [12.287, 10.153, 7.46], [0.665, 0.746, 8.592], [7.901, 3.8, 1.705], [2.874, 3.188, 2.443], [0.199, 11.231, 9.496], [9.125, 12.372, 13.877], [10.884, 11.997, 6.986], [7.337, 12.485, 6.157], [12.78, 5.41, 13.578], [1.791, 11.967, 11.026], [10.816, 12.236, 3.413], [4.556, 9.473, 5.407], [3.786, 11.828, 2.318], [10.649, 8.373, 3.219], [1.243, 9.049, 13.433], [1.938, 6.71, 10.337], [5.283, 6.093, 8.372], [1.25, 7.702, 6.294], [5.381, 12.335, 11.639], [4.117, 12.607, 8.468], [4.247, 13.337, 13.458], [8.708, 13.774, 9.91], [13.087, 6.995, 11.872], [7.234, 9.157, 12.978], [0.777, 4.252, 8.055], [9.371, 6.751, 10.665], [3.871, 4.75, 5.488], [14.058, 10.354, 2.553], [2.893, 7.563, 2.684], [9.379, 1.414, 13.051], [4.994, 0.482, 8.551], [1.38, 6.296, 1.411], [6.253, 1.675, 5.414], [8.246, 5.988, 2.364], [8.559, 4.794, 5.685], [8.934, 8.151, 14.178], [4.309, 13.553, 3.885], [1.264, 11.794, 5.932], [7.063, 10.192, 9.426], [1.738, 1.093, 11.9], [13.52, 3.263, 2.521], [0.715, 11.294, 13.031], [3.863, 3.947, 10.975], [10.752, 1.831, 4.734], [12.949, 13.94, 0.939], [6.858, 5.391, 12.521], [3.416, 9.787, 14.218], [12.028, 6.744, 6.353], [8.215, 8.289, 6.409], [3.354, 9.542, 8.56], [12.825, 8.8, 4.018], [13.001, 13.942, 11.61], [2.587, 2.929, 4.822], [12.852, 12.984, 9.526], [12.864, 4.996, 5.098], [5.508, 12.166, 0.755], [10.762, 10.524, 10.947], [0.483, 2.927, 12.668], [11.636, 6.61, 0.994], [10.574, 3.381, 12.584]]}}, "run_times": ["melt and quench on a learned NEP in LAMMPS, and an anneal on PET-MAD-S 1.6, 6 runs (100 atoms): 984 to 1,421 s each on 4 vCPUs (AMD EPYC).", "r²SCAN+rVV10 relaxation in VASP, 6 runs (100 atoms): 787 to 3,751 s each on 16 vCPUs (AMD EPYC, Intel Xeon).", "a step, with no result, 4 runs: 110 to 137 s each on 16 vCPUs (AMD EPYC).", "r²SCAN+rVV10 elastic constants in VASP, 6 runs (100 atoms): 1,132 to 1,621 s each on 16 vCPUs (AMD EPYC).", "HSE06 levels in VASP, 4 runs (100 atoms): 214 to 349 s each on 16 vCPUs (AMD EPYC).", "r²SCAN optical spectrum in VASP, 4 runs (100 atoms): 501 to 718 s each on 16 vCPUs (AMD EPYC, Intel Xeon)."]}